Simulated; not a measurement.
{"formula": "C12H12Cl4N2O2U", "space_group": "P-1", "property": "spin–orbit splittings at the band edges", "method": {"name": "r²SCAN with spin–orbit coupling", "program": "dft", "known_error": "In our tests on 11 semiconductors with no atom heavier than tellurium, r²SCAN's split-off energies were typically 5% under the measured ones (in Carrier and Wei, arXiv:cond-mat/0403409), while its gaps are usually too narrow, and its spin splittings have had only one test against measurement (Sakano et al., arXiv:1205.3005)."}, "notes": ["The bands, and so the gap, were made self-consistent with spin–orbit coupling, with no atom moved.", "The crystal has an inversion, which with time reversal keeps every level twofold, so no band's spins are split.", "Coordinates of k are in the reciprocal axes of the conventional cell.", "The remaining notes are on the crystal's structure and ground state.", "In a crystal of molecules, the gap in r²SCAN+rVV10 was typically 35 to 45% narrower than by G₀W₀ in our tests.", "With spin–orbit coupling a gap in r²SCAN+rVV10 is usually too narrow, so it needn't be nearer the real one than the gap without."], "values": {"r²SCAN_gap_without_the_coupling_eV": 2.44, "r²SCAN_gap_with_the_coupling_eV": 2.25, "valence_top_at": "zone-boundary point k = (0, 0.5, 0.5)", "conduction_bottom_at": "zone-boundary point k = (0, 0, 0.5)", "valence_spin_splitting_meV": 0, "valence_spin_splitting_coefficient_α_eV_Å": 0, "conduction_spin_splitting_meV": 0, "conduction_spin_splitting_coefficient_α_eV_Å": 0}, "structure": {"cell": {"a": 6.861, "b": 8.162, "c": 8.258, "alpha": 81.15, "beta": 74.78, "gamma": 65.74}, "sites": [["N", "2i", 0.4387, 0.3136, 0.7616], ["H", "2i", 0.1069, 0.7722, 0.5378], ["H", "2i", 0.1494, 0.3218, 0.4154], ["H", "2i", 0.2674, 0.5296, 0.914], ["H", "2i", 0.3322, 0.2534, 0.8202], ["H", "2i", 0.3869, 0.8978, 0.3947], ["H", "2i", 0.4672, 0.324, 0.2147], ["U", "1a", 0, 0, 0], ["C", "2i", 0.0998, 0.4579, 0.4512], ["C", "2i", 0.2393, 0.7013, 0.4371], ["C", "2i", 0.2595, 0.5386, 0.3837], ["C", "2i", 0.3922, 0.773, 0.3612], ["C", "2i", 0.4093, 0.471, 0.8146], ["C", "2i", 0.4425, 0.4512, 0.2578], ["O", "2i", 0.2217, 0.7979, 0.0366], ["Cl", "2i", 0.1632, 0.1962, 0.1147], ["Cl", "2i", 0.2351, 0.0384, 0.6939]], "relaxed_in": "r²SCAN+rVV10", "starting_structure": "a measured one from the Crystallography Open Database"}, "ground_state": {"method": "r²SCAN+rVV10", "program": "dft", "energy_above_hull_meV_per_atom": 175, "magnetic_order": "none"}, "notes_on_the_results": {"notes": ["Without the coupling, neither edge is a threefold level that lies clear of the other bands, so no split-off energy is given."]}, "run_times": {"this_property": ["r²SCAN single point, 2 runs (33 atoms): 7 s (24 k-points) and 18 s (120 k-points) on 16 vCPUs (Intel Xeon).", "r²SCAN single point with band energies, 2 runs (33 atoms, 24 k-points): 9 s (bands at 126 k-points) and 27 s (bands at 74 k-points) on 16 vCPUs.", "r²SCAN+SOC single point with band energies (33 atoms, 24 k-points, with a search for the band edges over many further k-points): 16 s on 16 vCPUs (AMD EPYC).", "Together these used 21 vCPU-minutes."]}}